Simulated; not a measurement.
{"formula": "Tl3La2AcSe6", "space_group": "C2/m", "property": "orbital make-up of the electronic states", "method": {"name": "r²SCAN+rVV10, with Löwdin's projections of the states", "program": "our DFT code", "known_error": "In our tests on 61 crystals, our DFT code and VASP agreed within 0.05 eV on a centre and 1 point on a share nine times in ten, but another choice of orbitals often changes a share by 10 to 60% of itself, and typically moves a centre by 0.1 eV, or by 0.3 for an early metal's d and 0.7 for a metal's p."}, "notes": ["Our DFT code projects the states on free atoms' orbitals, made orthogonal by Löwdin's method, and our own script averages over energy, so counts and shares are approximate.", "A shell's centre is the mean energy of the middle 80% of its filled states, over all its element's atoms, and its marks are the means around their 10% and 90% points. Its count includes its share of the bonds, so a formally empty shell has one too.", "Energies are from the valence-band top, and states are counted down to −12 eV, or −17 for Tl 6s, Tl 6p, La 5d, Ac 6d and Se 4p. A shell may have gaps between its marks, so its centre is a mean and needn't be a level. Weight in a distant band can pull a mark far out, and the centre too.", "The shares of the highest filled and the lowest empty state are means over any states that are degenerate with them. Those within 0.3 eV can differ, since a flatter band nearby can outweigh that state.", "The rest of the states lies in shells that aren't named, such as most elements' outer s, or in no orbital, as between the atoms. Most metals' empty p shells aren't projected on, so their neighbours' counts and shares take in part of that weight.", "The d shells of La and Ac are wide enough to take in part of the neighbours' states, so their weight in the filled states can be too high.", "The f shell of La is empty in the free atom, so its count is mixed in from other states, and its weight in the filled states depends much on the projection.", "The f shell of Ac is empty in the free atom, so its count is mixed in from other states, and its weight in the filled states depends much on the projection.", "r²SCAN puts the empty f levels of La too low, so their share of the lowest empty states can be too high.", "These states are calculated without spin–orbit coupling, which would split Se 4p and Tl 6p.", "The remaining notes are on the crystal's structure and ground state.", "The gap in r²SCAN+rVV10 is typically 20 to 30% too narrow, by our tests."], "structure": {"cell": {"a": 7.69, "b": 13.313, "c": 8.014, "beta": 108.64}, "sites": [["Tl", "2a", 0, 0, 0], ["Tl", "4g", 0, 0.3343, 0], ["La", "4h", 0, 0.1667, 0.5], ["Ac", "2d", 0, 0.5, 0.5], ["Se", "4i", 0.2306, 0, 0.7157], ["Se", "8j", 0.2432, 0.3294, 0.7178]], "relaxed_in": "r²SCAN+rVV10", "starting_structure": "a calculated one from the Alexandria database"}, "values": {"filled_shells": {"Tl 6s": {"electrons_per_atom": 1.9, "centre_eV": -4.46, "lower_mark_eV": -5.5, "upper_mark_eV": -1.0}, "Tl 6p": {"electrons_per_atom": 0.9, "centre_eV": null, "lower_mark_eV": null, "upper_mark_eV": -1.6}, "La 5d": {"electrons_per_atom": 1.7, "centre_eV": null, "lower_mark_eV": null, "upper_mark_eV": -1.2}, "La 4f": {"electrons_per_atom": 0.2, "centre_eV": -1.48, "lower_mark_eV": -3.4, "upper_mark_eV": -0.7}, "Ac 6d": {"electrons_per_atom": 1.8, "centre_eV": null, "lower_mark_eV": null, "upper_mark_eV": -1.3}, "Ac 5f": {"electrons_per_atom": 0.5, "centre_eV": -2.8, "lower_mark_eV": -10.5, "upper_mark_eV": -1.0}, "Se 4p": {"electrons_per_atom": 4.6, "centre_eV": -2.02, "lower_mark_eV": -3.6, "upper_mark_eV": -1.1}}, "shares_within_0.3_eV_of_the_valence_band_top_percent": {"Se 4p": 67, "Tl 6s": 20, "La 4f": 5, "Ac 5f": 2, "Tl 6p": 1, "La 5d": 1, "Ac 6d": 1, "the rest": 3}, "shares_within_0.3_eV_of_the_conduction_band_bottom_percent": {"La 5d": 42, "Ac 6d": 20, "La 4f": 11, "Se 4p": 10, "Tl 6p": 6, "Ac 5f": 1, "the rest": 9}, "shares_of_the_highest_filled_state_percent": {"Se 4p": 68, "Tl 6s": 21, "La 4f": 7, "Ac 5f": 3, "the rest": 2}, "shares_of_the_lowest_empty_state_percent": {"La 5d": 54, "Ac 6d": 24, "Se 4p": 11, "the rest": 10}}, "ground_state": {"method": "r²SCAN+rVV10", "program": "our DFT code", "energy_above_hull_meV_per_atom": 12, "magnetic_order": "none"}, "notes_on_the_results": {"notes": ["Part of Tl 6p lies far down, among the s bands, which pull its lower mark down to −12.3 eV, and can pull its centre too, which comes out at −3.89 eV, so neither is given as a value.", "Part of La 5d lies far down, among the s bands, which pull its lower mark down to −11.1 eV, and can pull its centre too, which comes out at −3.07 eV, so neither is given as a value.", "Part of Ac 6d lies far down, among the s bands, which pull its lower mark down to −12.2 eV, and can pull its centre too, which comes out at −3.72 eV, so neither is given as a value."]}, "run_times": {"this_property": ["Our DFT code, r²SCAN+rVV10 single point with density of states (12 atoms, 4×4×4 k-mesh, 648-point k-mesh for the density of states): 66 s on 16 vCPUs (Intel Xeon)."]}}